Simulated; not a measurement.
{"molecule": "Mo(OAc)2", "what": "The cross section and rate for the ionisation of bis(acetato)molybdenum by electrons, with its polarisability, in the gas", "formula": "C4H6MoO4", "ligands": {"OAc": "acetato"}, "about": "Each species is calculated as one molecule in vacuum, in its lowest form found. Molecules are chosen to fill series, and some have never been made.", "series": ["The ions of M(OAc)2, in the gas", "The ions of MoX2, in the gas", "The ions of Mo(OAc)ₙ, in the gas"], "method": {"structure": "The lowest form found of the neutral, a quintet, from starts that the learned potential OrbMol-v2 proposed. It was relaxed in ωB97X-D3(BJ), in PySCF.", "cross_section": "The binary-encounter-Bethe (BEB) model of Kim and Rudd (Phys. Rev. A 50, 3954), a formula with no fitted constant, on the binding and kinetic energies of Hartree–Fock orbitals from PySCF 2.15.1. Those are in def2-TZVP. The level with the largest share (86%) of the orbital that ωB97X-D3(BJ)'s ion lacks is moved to ωB97M-V's vertical ionisation energy, as is any that lies above that, and the others keep Hartree–Fock's energies, which are often too deep. The rates depend strongly on those levels, so they're rougher than the peak. It's the total over all the ions that a collision gives, but leaves out excitation followed by autoionisation. Orbitals of like energies are listed together. Atoms beyond Ne have that basis uncontracted, and SBKJC core potentials, after Huo and Kim (Chem. Phys. Lett. 319, 576). Ionisation from those cores is left out.", "on_G₀W₀'s_levels": "The same sum, on ωB97X-D3(BJ)'s orbitals in that basis, with their binding energies from PySCF's G₀W₀ (density-fitted, by analytic continuation), and with no level moved. Each estimates a band of the photoelectron spectrum, without spin–orbit coupling, though beyond about 20 eV a real band often breaks up into satellites. Levels that DFT puts deeper than 40 eV only keep DFT's energies, and are marked so. A level's make-up is Löwdin's, in the free atoms' orbitals. Each spin has levels of its own, which only roughly stand for the ion's multiplets.", "dipole_and_polarisability": "ωB97M-V without its VV10 term, in PySCF, with all electrons in x2c-TZVPPall and diffuse functions. The polarisability is the electronic part alone, from the dipole in small static fields."}, "checks_against_measurements": ["On 1 measured peak cross section of a transition metal's compound, BEB on Hartree–Fock's levels is off by 0.30 Å² (2.0%), but that is too few to judge. BEB on G₀W₀'s levels is off by 9.7%.", "The rates, and the cross sections away from the peak, aren't checked.", "On 23 measured first photoelectron bands of transition metals' compounds (mostly closed shells), G₀W₀ is off by a mean of 0.25 eV (2.6%) and at most 0.7 eV, which passes the limit of 5% that was set beforehand. Their deeper levels aren't checked.", "On 16 measured polarisabilities (of hydrides, halides, three metallocenes and OsO4), ωB97M-V is off by a mean of 0.31 Å³ (3.6%), which passes the limit of 6% that was set beforehand, as do its trends. It had no case like this one, so this counts as unchecked."], "vertical_ionisation_energy_eV": {"ωB97M-V": 7.96, "PBE0-D3(BJ)": 8.04, "r²SCAN-D4": 8.07, "B2GP-PLYP-D3(BJ)": 8.07}, "Hartree–Fock_orbitals_[binding_eV,kinetic_eV,electrons]": [[9.5, 44.5, 1, "moved to the ionisation energy"], [10.2, 60.9, 2], [10.9, 58.7, 1], [12.6, 61.7, 5], [12.9, 63.8, 2], [13.3, 55.7, 1], [13.5, 64.6, 2], [13.8, 54.1, 2], [15.0, 36.0, 3], [15.5, 33.6, 5], [17.5, 37.3, 3], [17.8, 38.6, 1], [18.2, 55.6, 2], [18.3, 47.4, 3], [18.6, 54.3, 2], [18.8, 47.3, 1], [20.8, 59.8, 4], [27.7, 38.9, 4], [35.9, 77.2, 4], [39.2, 67.6, 4], [45.5, 51.3, 1], [46.8, 50.1, 2], [53.3, 49.5, 3], [78.4, 33.1, 1], [83.7, 32.4, 1], [307.9, 436.0, 8], [559.3, 794.4, 8]], "BEB_cross_section_Å²": {"8 eV": 0.00305, "10 eV": 0.189, "12 eV": 0.552, "15 eV": 1.68, "20 eV": 4.9, "30 eV": 10.6, "50 eV": 15.9, "70 eV": 17.7, "100 eV": 18.0, "200 eV": 15.2, "500 eV": 9.36, "1000 eV": 5.79}, "its_peak": {"eV": 89, "Å²": 18.0}, "BEB_rate_coefficient_for_Maxwellian_electrons_m³_per_s": {"kT = 2 eV": {"value": 3.6e-16, "with_the_methods'_highest_and_lowest_ionisation_energies": [3.4e-16, 3.6e-16]}, "kT = 3 eV": {"value": 2.7e-15, "with_the_methods'_highest_and_lowest_ionisation_energies": [2.7e-15, 2.7e-15]}, "kT = 5 eV": {"value": 1.8e-14, "with_the_methods'_highest_and_lowest_ionisation_energies": [1.8e-14, 1.8e-14]}, "kT = 10 eV": {"value": 1.1e-13, "with_the_methods'_highest_and_lowest_ionisation_energies": [1e-13, 1.1e-13]}}, "on_G₀W₀'s_levels": {"G₀W₀_levels_[binding_eV,kinetic_eV,electrons,make-up]": [[8.2, 44.8, 1, "71% Mo 4d"], [8.3, 59.1, 2, "84% Mo 4d"], [8.7, 55.6, 1, "94% Mo 4d"], [11.0, 68.7, 2, "96% O 2p"], [11.4, 63.2, 5, "89% O 2p"], [11.8, 59.2, 1, "83% O 2p"], [11.8, 66.1, 2, "86% O 2p"], [12.5, 55.9, 2, "57% O 2p, 25% C 2p"], [14.1, 36.5, 4, "44% C 2p, 27% H 1s"], [14.6, 36.0, 4, "48% C 2p, 31% H 1s"], [16.1, 37.2, 3, "49% C 2p, 36% O 2p"], [16.2, 43.2, 2, "44% C 2p, 38% O 2p"], [16.3, 50.0, 2, "44% O 2p, 34% C 2p"], [16.5, 53.5, 4, "54% O 2p, 22% C 2p"], [16.8, 53.7, 1, "55% O 2p"], [18.5, 58.6, 4, "36% O 2p"], [24.3, 39.7, 4, "48% C 2s, 24% H 1s"], [30.3, 78.5, 4, "68% O 2s, 27% C 2p"], [33.4, 68.0, 4, "52% O 2s, 25% C 2s"], [42.9, 50.7, 2, "100% Mo 4p", "DFT's"], [43.6, 49.3, 1, "95% Mo 4p", "DFT's"], [46.2, 49.8, 3, "98% Mo 4p", "DFT's"], [70.5, 33.2, 1, "98% Mo 4s", "DFT's"], [73.1, 33.0, 1, "98% Mo 4s", "DFT's"], [281.7, 435.5, 8, "99% C 1s", "DFT's"], [523.1, 793.8, 8, "100% O 1s", "DFT's"]], "BEB_cross_section_Å²": {"10 eV": 0.471, "12 eV": 1.2, "15 eV": 3.13, "20 eV": 7.38, "30 eV": 13.8, "50 eV": 19.6, "70 eV": 21.3, "100 eV": 21.3, "200 eV": 17.7, "500 eV": 10.8, "1000 eV": 6.63}, "its_peak": {"eV": 84, "Å²": 21.5}, "BEB_rate_coefficient_for_Maxwellian_electrons_m³_per_s": {"kT = 2 eV": 6.9e-16, "kT = 3 eV": 4.7e-15, "kT = 5 eV": 2.8e-14, "kT = 10 eV": 1.4e-13}, "agreement": "Its first level, at 8.19 eV, is 3% above ωB97M-V's vertical ionisation energy without its spin–orbit shift. Its peak is 19% above that on Hartree–Fock's levels, and its rate at kT = 3 eV is 74% above theirs."}, "in_ωB97M-V": {"dipole_moment_D": 0.0, "mean_polarisability_Å³": 14.4}, "atoms_in_ωB97X-D3(BJ)_Å": "Mo 0.000 0.000 0.000; O -1.480 -1.528 -0.359; C -1.343 -1.389 -1.618; C -2.171 -2.187 -2.582; O -0.500 -0.528 -2.031; H -3.083 -1.612 -2.808; H -2.466 -3.143 -2.132; H -1.621 -2.341 -3.519; O 1.480 1.528 0.359; C 1.343 1.389 1.619; C 2.170 2.187 2.583; O 0.499 0.528 2.031; H 3.078 1.607 2.817; H 1.616 2.349 3.516; H 2.473 3.139 2.130", "run_times": ["ωB97X-D3(BJ) relaxations of a neutral species, with its vibrations, and its single points in four functionals and with spin–orbit coupling, and its ions at that structure, its Hartree–Fock orbitals and its dipole in small fields, in PySCF (15 atoms): 1,685 s on 8 vCPUs (Intel Xeon).", "ωB97X-D3(BJ) single points of a neutral and its cation, with the neutral's Hartree–Fock orbitals and G0W0 levels, in PySCF (15 atoms): 234 s on 8 vCPUs (Intel Xeon)."]}